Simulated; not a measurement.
{"formula": "TiFeIrAl", "space_group": "F-43m", "property": "doping limits", "method": {"name": "r²SCAN supercells of the charged native defects, at one k-point, corrected for their size, and set against HSE06's band edges", "program": "VASP 6.6.1, with our DFT code for the band edges and the permittivity, and pydefect 0.10.1 for the correction", "known_error": "Where two crystals' limits differed by 0.75 eV or more, the one with the lower value had reached the higher measured carrier density in 26 of 26 p-type pairs, mostly against three oxides, and 36 of 47 n-type ones, and in wide gaps the limits can be too hopeful by 0.7 eV or more."}, "notes": ["A limit is the Fermi level at which the first of these native defects costs nothing, and says nothing of whether a dopant dissolves or is shallow.", "The remaining notes are on the crystal's structure and ground state.", "In an intermetallic compound, boride, carbide or silicide of a transition metal, the gap in r²SCAN can be too wide as well as too narrow."], "structure": {"cell": {"a": 5.946}, "sites": [["Ti", "4a", 0, 0, 0], ["Fe", "4c", 0.25, 0.25, 0.25], ["Ir", "4d", 0.75, 0.75, 0.75], ["Al", "4b", 0.5, 0.5, 0.5]], "relaxed_in": "r²SCAN", "starting_structure": "a calculated one from the Open Quantum Materials Database"}, "values": {"host_band_gap_eV": 1.62, "p_type_limit_above_valence_band_eV": -0.08, "n_type_limit_below_conduction_band_eV": 0.71, "growth_for_these_limits": "the best for each doping"}, "ground_state": {"method": "r²SCAN", "program": "our DFT code", "energy_above_hull_meV_per_atom": 0, "magnetic_order": "none"}, "notes_on_the_results": {"notes": ["The limits are from vacancies of Ti, Fe, Ir and Al; interstitial Ti, Fe, Ir and Al; the antisites Ti on Fe, Ti on Ir, Ti on Al, Fe on Ti, Fe on Ir, Fe on Al, Ir on Ti, Ir on Fe, Ir on Al, Al on Ti, Al on Fe and Al on Ir. Net charges are in brackets, with any spin. The elements' usual charges are no guide here, so each is taken with its electrons paired at growing charges of both signs, up to one that is too great for it, and beyond 4 only as far as its ions' full charges lead. Unpaired electrons are tried where one of those states has a level for them. A listed state needn't be the defect's stable one anywhere in the gap, and at a high charge may include carriers that the host traps beside it. High spins are tried on an added Fe atom, but seldom on those around a defect. A defect that rebuilds its bonds in a way that wasn't calculated may cost less, which would make a limit too hopeful. The supercell has 64 atoms, and its images lie 10.3 Å apart. There, at one mean-value k-point, away from Γ, VASP relaxed 183 defect structures with PBEsol, and then, with r²SCAN, each defect's best at each charge that it held. A relaxation stops, often at its first step in the second functional, once it is predicted to gain under 4 meV more in the first or 8 meV in the second, and that gain is counted. One that runs out of steps may have up to 50 meV left. The size correction (after Kumagai and Oba) uses a static permittivity of 45.", "Aligned by the mean electrostatic potential, HSE06's valence-band top lies 0.45 eV below r²SCAN's, and its conduction-band bottom 0.57 eV above r²SCAN's, whose gap is 0.59 eV with the supercell's settings. These values leave out spin–orbit coupling, which narrows the ground state's gap by 0.02 eV. HSE06 may make the gap of a non-magnetic compound of Fe far too wide, as it does that of pyrite, FeS₂, by over 1 eV, and the limits then too deep. The chemical potentials are bounded by the crystal's competing phases, calculated in our DFT code with r²SCAN at 0 K. Any lower form of its own formula is ignored.", "p-type limit: −0.08 eV, counted from the valence-band top into the gap, and so inside the band. Only with the Fermi level there would Ir on Fe (+) and Al on Fe (+) cost nothing. By HSE06's edges that is too near the edge to tell whether p-type doping is hindered. This is in the growth that favours p-type doping most, with chemical potentials, counted from the elements at 0 K, of −0.57 eV for Ti, −0.04 eV for Fe, −1.93 eV for Ir and −0.62 eV for Al, in equilibrium with solid Fe₃Al from our own calculations and solid TiFe₂ (structure by analogy). The limit depends on how stable solid Fe₃Al and solid TiFe₂ really are, for which only a predicted structure was used.", "In that growth, with the Fermi level at the valence-band top, the formation energies, in the order in which the donors would pin it, are 0.08 eV for Ir on Fe (+), 0.08 eV for Al on Fe (+), 0.12 eV for Ti on Al (+), 0.57 eV for Ti on Fe (2+), 1.09 eV for Fe on Ti (2+, spin 1), 0.79 eV for Ti on Fe (+, spin 1/2), 2.93 eV for Fe on Al (3+), 3.73 eV for Ir on Al (3+, spin 1/2), 1.36 eV for Ti on Ir (+), 1.80 eV for Fe on Ti (+, spin 3/2), 3.74 eV for Ir on Al (2+), 3.90 eV for Ir on Ti (2+, spin 1/2), 7.29 eV for interstitial Al (3+), 2.94 eV for Fe on Al (+), 6.20 eV for interstitial Fe (2+, spin 1), 3.41 eV for the Ti vacancy (+, spin 1/2), 7.16 eV for interstitial Ti (2+), 10.95 eV for interstitial Ir (3+), 4.08 eV for Ir on Ti (+), 4.19 eV for Ir on Al (+, spin 1/2), 9.89 eV for interstitial Ir (2+, spin 1/2), 6.40 eV for interstitial Fe (+, spin 1/2), 7.33 eV for interstitial Ti (+, spin 1/2), 7.94 eV for interstitial Al (+) and 9.31 eV for interstitial Ir (+). Where a defect costs more at a greater charge, by these energies it never takes that charge with the Fermi level in the gap. Ir on Fe (+) has 4 Al at 2.61 Å, 4 Ti at 2.63 Å and 6 Ir at 2.98 Å, where Fe had 4 Ti at 2.57 Å, 4 Al at 2.57 Å and 6 Ir at 2.97 Å.", "n-type limit: 0.71 eV, counted from the conduction-band bottom into the gap. With the Fermi level there, the Fe vacancy (2−) and Fe on Ir (−) cost nothing. This is in the growth that favours n-type doping most, with chemical potentials, counted from the elements at 0 K, of −0.65 eV for Ti, 0.00 eV for Fe, −1.39 eV for Ir and −1.12 eV for Al, in equilibrium with elemental Fe and solid TiFe₂ (structure by analogy).", "In that growth, with the Fermi level at the conduction-band bottom, the formation energies, in the order in which the acceptors would pin it, are −1.43 eV for the Fe vacancy (2−), −0.71 eV for Fe on Ir (−), −1.51 eV for the Fe vacancy (3−, spin 1/2), −1.16 eV for the Ir vacancy (3−), 0.03 eV for Al on Ti (−), 0.10 eV for Fe on Ti (−, spin 5/2), 0.35 eV for the Al vacancy (3−), 0.42 eV for Ir on Al (3−, spin 1/2), 0.60 eV for the Ti vacancy (4−), 0.50 eV for Ti on Fe (2−), 1.20 eV for the Ti vacancy (3−, spin 1/2), 1.64 eV for the Ti vacancy (2−, spin 1), 3.18 eV for Ir on Al (2−), 1.97 eV for Ir on Al (−, spin 3/2), 2.40 eV for the Ti vacancy (−, spin 3/2) and 8.27 eV for interstitial Ir (−). Where a defect costs more at a greater charge, by these energies it never takes that charge with the Fermi level in the gap. Around the Fe vacancy (2−), its 4 nearest Ti (at first 2.57 Å away) move about 0.1 Å inwards, its 4 nearest Al (at first 2.57 Å away) move about 0.05 Å inwards, and its 6 nearest Ir (at first 2.97 Å away) move by under 0.05 Å on average.", "The Ti vacancy (2+), the Fe vacancy (2+), the Fe vacancy (+), the Ir vacancy (+), the Al vacancy (+), interstitial Ti (4+), interstitial Ti (3+), interstitial Ir (4+), Ti on Fe (4+), Ti on Fe (3+), Ti on Ir (3+), Ti on Ir (2+), Ti on Al (3+), Ti on Al (2+), Fe on Ti (4+), Fe on Ti (3+), Fe on Ir (+), Ir on Ti (3+), Ir on Fe (3+), Ir on Fe (2+), Ir on Al (4+), Al on Ti (+), Al on Fe (3+), Al on Fe (2+), Al on Ir (2+), Al on Ir (+), the Ir vacancy (−) and the Al vacancy (−) are left out, since each doesn't hold that charge here, and takes electrons from the valence band or from distant atoms. Fe on Al (2+), the Fe vacancy (4−), interstitial Ti (2−), interstitial Ti (−), interstitial Fe (2−), interstitial Fe (−), interstitial Ir (3−), interstitial Ir (2−), interstitial Al (−), Ti on Fe (4−), Ti on Fe (−), Ti on Fe (3−), Ti on Ir (−), Ti on Al (−), Fe on Ti (2−), Fe on Ir (3−), Fe on Ir (2−), Fe on Al (−), Ir on Ti (−), Ir on Fe (−), Ir on Al (4−), Al on Ti (3−), Al on Ti (2−), Al on Fe (−), Al on Ir (2−) and Al on Ir (−) are left out, since each doesn't hold that charge here, and gives electrons to the conduction band or to distant atoms. Whether a defect holds a charge was tested only in PBEsol or r²SCAN, so a state that is left out might be held with the Fermi level between r²SCAN's band edge and HSE06's. The p-type limit lies beyond r²SCAN's own band edge, so such a state could pin the Fermi level sooner. A hole or an electron in a wide orbital that is made of a band's own states is taken to move with that band's edge from r²SCAN to HSE06. The formation energies above include that change, which is 0.45 eV for the Ti vacancy (+, spin 1/2), 0.91 eV for interstitial Ir (3+), 0.91 eV for Fe on Ti (+, spin 3/2), 0.57 eV for the Fe vacancy (3−, spin 1/2) and 1.15 eV for Ir on Al (2−)."]}, "run_times": {"this_property": ["Our DFT code, r²SCAN single point (4 atoms, 6×6×6 k-mesh): 3 s on 4 vCPUs (AMD EPYC).", "Our DFT code, HSE06 single point with band energies (4 atoms, 7×7×7 k-mesh, bands at 1 k-point): 18 s on 16 vCPUs (Intel Xeon).", "Our DFT code, r²SCAN single point with band energies (4 atoms, 7×7×7 k-mesh, bands at 4 k-points): 3 s on 4 vCPUs (AMD EPYC).", "Our DFT code, r²SCAN DFPT Γ-point phonons, permittivity and Born charges with their ground state (4 atoms, 9×9×9 k-mesh, 14×14×14 k-mesh for the density and further k-points of its own for the field's response): 46 s on 4 vCPUs (AMD EPYC).", "pydefect, finite-size charge corrections, 233 runs: 1 to 4 s each on 4 vCPUs, summing to 8.2 min.", "Its runs, timed or not, include those on the perfect crystal, and any on an element, but not those behind its hull of competing phases."]}}